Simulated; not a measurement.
{"formula": "Na2LiCeF8", "space_group": "P2/m", "property": "refractive index and optical absorption", "method": {"name": "r²SCAN by independent particles, moved to HSE06's gap, without excitons, local fields, phonons or spin–orbit coupling", "program": "dft", "known_error": "We have no test on magnets, and in our tests on 54 other crystals with direct gaps over 1.2 eV, it missed the refractive index measured below the gap by 3% on average."}, "notes": ["In a magnet one shift for all transitions is crude, and those within an ion's own shell, which colour many such crystals, are missing. r²SCAN misplaces the f levels of Ce, so the transitions from or to them are unreliable.", "The onsets share the error of HSE06's gap. We have no test on such magnets, and in our tests on 44 magnetic insulators of 3d metals HSE06 missed the measured gap by 0.7 eV on average.", "The remaining notes are on the crystal's structure and ground state.", "Where the moments lie on non-metals, the gap in r²SCAN can be far narrower than a hybrid functional's.", "r²SCAN can choose the wrong magnetic order, or give one to a crystal that really has none."], "caution": "The crystal's structure or ground state is in some doubt; see the notes after the results.", "values": {"refractive_index_at_long_wavelengths": 1.54, "electronic_permittivity": 2.38, "refractive_index_at_589_nm": 1.57, "refractive_index_at_589_nm_by_polarisation": {"along b": 1.49, "at 27° from c": 1.55, "at 15° from a": 1.67}, "birefringence_at_long_wavelengths": 0.159, "birefringence_at_589_nm": 0.184, "abbe_number": 26, "onset_of_direct_absorption_at_1_per_μm_eV": 4.33, "onset_above_band_gap_eV": 0.01, "onset_of_direct_absorption_at_10_per_μm_eV": 4.36, "direct_absorption_at_589_nm_per_μm": 0, "efficiency_of_an_ideal_solar_cell_0.5_μm_thick_by_direct_absorption_percent": 0.0}, "structure": {"cell": {"a": 5.461, "b": 3.956, "c": 7.368, "beta": 101.9}, "sites": [["Na", "2m", 0.4355, 0, 0.2465], ["Li", "1b", 0, 0.5, 0], ["Ce", "1f", 0, 0.5, 0.5], ["F", "2m", 0.1609, 0, 0.9627], ["F", "2m", 0.2287, 0, 0.4927], ["F", "2n", 0.1739, 0.5, 0.252], ["F", "2n", 0.3207, 0.5, 0.7292]], "relaxed_in": "r²SCAN", "starting_structure": "a calculated one from the Alexandria database"}, "ground_state": {"method": "r²SCAN", "program": "dft", "energy_above_hull_meV_per_atom": 56, "magnetic_order": "antiferromagnetic", "kind_of_order_is_decided_in_this_method": false}, "notes_on_the_results": {"notes": ["Every transition is moved up by 1.87 eV, which makes the least direct gap 4.33 eV, as in HSE06. That is also its band gap.", "The transition across r²SCAN's least direct gap is weak: its Kane energy 2|p|²/m is 0.01 eV, as a mean over polarisations. No transition at that point up to 3.0 eV higher has a mean Kane energy of 1 eV. But absorption is strong just above that gap, so the transition across the least direct gap doesn't describe the edge.", "Some polarisation reaches 1 per μm at 4.33 eV, and at 4.55 eV all of them do, a spread of 0.22 eV. The first polarisation lies at 29° from a and the last at 48° from a, 76° apart.", "Up to 11 eV, the mean ε₂, smoothed by 0.1 eV, has peaks of 3.6 at 5.8 eV and 1.1 at 8.0 eV.", "The remaining notes are on the crystal's structure and ground state.", "The crystal's relaxation began in space group P-1 with 12 atoms in the primitive cell, and ended within 0.03 Å of the higher symmetry of space group P2/m.", "The magnetic order is undecided, since the lowest states are too close to rank with confidence.", "The gap depends on the order: in r²SCAN and on the same k-points, another state, with a net moment of 1.0 μB per formula unit, has a gap that is 0.20 eV narrower."]}, "run_times": {"this_property": ["HSE06 single point with band energies (24 atoms, 3×3×3 k-mesh, bands at 7 k-points, spin-polarised): 7.5 min on 16 vCPUs (Intel Xeon).", "r²SCAN single point with independent-particle optics, 2 runs (24 atoms, 144 k-points, spin-polarised): 2.0 min (1 k-point for the optics, 58 empty bands) and 23 min (93 empty bands, k·p interpolation between the k-points) on 16 vCPUs (Intel Xeon).", "Together these used 8.7 vCPU-hours."]}}